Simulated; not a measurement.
{"formula": "Ag2VO2(AsO4)", "space_group": "P-1", "property": "point defect", "of": {"defect": "V vacancy"}, "method": {"name": "r²SCAN supercell at one k-point, searched from several starting structures in PBEsol, corrected for its size, and set against HSE06's band edges", "program": "VASP 6.6.1, with our DFT code for the band edges and the permittivity, and pydefect 0.10.1 for the correction"}, "notes": ["Charges from +3 to −5 were calculated, in a supercell of 100 atoms whose images lie 9.8 Å apart. There, at one mean-value k-point, away from Γ, VASP relaxed 74 defect structures with PBEsol, and then, with r²SCAN, the best at each charge that the defect held. A relaxation stops, often at its first step in the second functional, once it is predicted to gain under 4 meV more in the first or 8 meV in the second, and that gain is counted. One that runs out of steps may have up to 50 meV left. The size correction (after Kumagai and Oba) uses a static permittivity of 9 to 27 by axis.", "The remaining notes are on the crystal's structure and ground state.", "r²SCAN puts Cu's and Ag's filled d levels too high, so such a compound's gap is typically 0.8 to 1.5 eV too narrow, and can close."], "caution": "Some of these results are doubtful; see the notes after them.", "values": {"host_band_gap_eV": 2.91, "stable_charges": null, "transition_levels": [{"charges": "+1/0", "above_valence_band_eV": null, "below_conduction_band_eV": null}, {"charges": "0/-1", "above_valence_band_eV": null, "below_conduction_band_eV": null}, {"charges": "-1/-3", "above_valence_band_eV": 2.0, "below_conduction_band_eV": 0.91}, {"charges": "-3/-4", "above_valence_band_eV": 2.04, "below_conduction_band_eV": 0.87}, {"charges": "-4/-5", "above_valence_band_eV": 2.33, "below_conduction_band_eV": 0.57}], "formation_energy_with_fermi_level_at_valence_band_top_eV": {"+1": null, "0": null, "-1": 5.63, "-3": 9.63, "-4": 11.67, "-5": 14.0}, "formation_energy_with_fermi_level_in_mid_gap_eV": 4.17, "growth_for_these_energies": {"favours_the_defect": "most", "chemical_potentials_from_elements_at_0_K_eV": {"V": -5.98}, "in_equilibrium_with": ["O₂ gas at 1000 K and 1 bar", "solid AgAsO₃ from the Materials Project", "solid Ag₃AsO₄ (structure by analogy)", "solid AgV₃O₈ from Alexandria"]}, "opposite_growth": {"chemical_potentials_from_elements_at_0_K_eV": {"V": -5.92}, "in_equilibrium_with": ["elemental Ag", "solid AgAsO₃ from the Materials Project", "solid Ag₃AsO₄ (structure by analogy)", "solid AgV₃O₈ from Alexandria"], "adds_to_formation_energy_eV": 0.06}, "unpaired_electrons": {"+1": 0, "0": 1, "-1": 2, "-3": 2, "-4": 1, "-5": 0}}, "structure": {"cell": {"a": 6.424, "b": 6.376, "c": 7.098, "alpha": 92.69, "beta": 115.85, "gamma": 89.47}, "sites": [["Ag", "2i", 0.1098, 0.3851, 0.2106], ["Ag", "2i", 0.3136, 0.5956, 0.6514], ["V", "2i", 0.1196, 0.08, 0.7296], ["As", "2i", 0.3461, 0.8504, 0.1906], ["O", "2i", 0.0022, 0.7952, 0.4999], ["O", "2i", 0.1653, 0.9966, 0.2579], ["O", "2i", 0.2103, 0.2685, 0.9083], ["O", "2i", 0.2259, 0.8114, 0.926], ["O", "2i", 0.3963, 0.6191, 0.3075], ["O", "2i", 0.4075, 0.0053, 0.7201]], "relaxed_in": "r²SCAN", "starting_structure": "a calculated one from the Materials Project"}, "ground_state": {"method": "r²SCAN", "program": "our DFT code", "energy_above_hull_meV_per_atom": 1, "magnetic_order": "none"}, "notes_on_the_results": {"notes": ["Aligned by the mean electrostatic potential, HSE06's valence-band top lies 0.77 eV below r²SCAN's, and its conduction-band bottom 0.49 eV above r²SCAN's, whose gap is 1.65 eV with the supercell's settings. Unless it is said below, a deep level stays put while those edges move, so its depth changes by that edge's shift.", "The level (−1/−3) takes more than one electron at once, but the energy at a charge of −2 isn't settled, so a negative U isn't shown.", "At a charge of −5, one Ag atom nearby moves 3.3 Å, into the empty site, and then has 3 O at 2.16 to 2.38 Å. At a charge of −4, with one unpaired electron and 72% of the atoms' spin on one Ag and two O, one Ag atom nearby moves 3.5 Å, into the empty site, and then has 4 O at 2.07 to 2.51 Å. At a charge of −3, with two unpaired electrons and 64% of the atoms' spin on two Ag and two O, one Ag atom nearby moves 3.9 Å, into the empty site, and then has 5 O at 2.10 to 2.32 Å. At a charge of −1, with two unpaired electrons and 78% of the atoms' spin on two O, one O atom nearby moves 1.8 Å, and then has 1 O at 1.25 Å. At a charge of 0, with one unpaired electron and 47% of the atoms' spin on two O, one Ag atom nearby moves 3.7 Å, into the empty site, and then has 4 O at 2.03 to 2.15 Å, and two O have formed a bond of 1.32 Å.", "The following capture's numbers are only for information, and aren't settled, since the energy of one of its two charges isn't. At a charge of 0 the defect can capture an electron from the conduction-band bottom, which frees 1.60 eV. The atoms then rearrange, by 42.2 amu^½ Å in mass-weighted distance, and give 0.38 eV to phonons, so the emission peaks at 1.22 eV. Of that relaxation, 0.16 eV is the correction for the cell's size, mostly for the ions' polarisation beyond it. The motion and its forces are only those within the cell. An atom moves by 1.5 Å or more, so that distance is too long if a like site lies nearer. By the forces that set off that motion, the phonons' mean energy is 68 meV, and so the Huang–Rhys factor is 5.6. That makes the band 0.38 eV wide at half its height in the cold, and 0.41 eV at 300 K. The two states' parabolas cross 0.97 eV up, which is the classical barrier to capture without light. Any error in HSE06's gap passes into these energies. One pair of parabolas doesn't describe so long a move, so the phonons' energy, the Huang–Rhys factor and the barrier can't be trusted. The electron is taken from its band's edge, though by this method it first traps itself in this crystal, by 0.31 eV, which would lower the zero-phonon line by as much. In our tests in GaN, this method's emission peaks were 0.15 to 0.9 eV too low.", "At a charge of −3 or above, the vacancy's holes can bond the anions around it in many ways. So further starting structures brought those anions together, or moved one towards the empty site. The most promising new structures, if any, were also relaxed in r²SCAN, and count where it finds them clearly lower. A still lower one isn't ruled out. At a charge of −5 the correction for the cell's size is 2.9 eV. It takes the charge as a point, and hasn't been tested here at so high a charge, so what rests on that state is less sure than usual.", "This method gives each carrier all of its band edge's move from r²SCAN to HSE06, or none of it, though a carrier may really take a part. Carriers that several atoms near the defect share are given none, which may leave the calculated state too low at a charge of +3, +2, +1, 0 and −2. Carriers in a wide orbital are given all of it, which raises the calculated state by 3.1 eV at a charge of +3 and 2.3 eV at +2, and may be too much. So the energy at a charge of +3, +2, +1, 0 or −2 turns on that, and isn't settled. That leaves the list of stable charges and the levels (+1/0) and (0/−1) unsettled.", "These numbers aren't settled, and are only for information. The charges that came out stable are +1, 0, −1, −3, −4 and −5. With the Fermi level at the valence-band top, the formation energy came out at 6.12 eV at a charge of +3, 5.47 eV at +2, 4.22 eV at +1, 4.32 eV at 0 and 7.69 eV at −2. Counted from the valence-band top, the runs put the level (+1/0) at 0.09 eV and the level (0/−1) at 1.31 eV.", "O₂ is taken as no richer than at 1000 K and 1 bar, and all else is at 0 K. With the Fermi level less than 0.11 eV below the conduction-band bottom its energy is below zero, so it would form until it had pushed the Fermi level back.", "The size correction reaches 2.9 eV, so the energy at a charge of −4 and −5 is less sure. By this method, the last hole at a charge of +1 is bound hardly more deeply, if at all, than one that traps itself in the perfect crystal, which gains 0.36 eV with its self-interaction avoided. So it may belong or pass to the host, and that charge may not be stable. Its structure at a charge of +1 isn't described here, and may differ by bonds that are broken or made. Each charge's spin was chosen at a k-point that splits degenerate levels, and in PBEsol unless another came close there, so a higher one may be the true one. At a charge of −5, −4, −3 and 0 it has in effect become Ag on V's site beside a vacancy of Ag. No barrier to that change was calculated, so a plain vacancy may persist, with other levels. Only the nearest neighbours are listed, so longer bonds may be left out. In such a compound of V, HSE06's gap may be too wide as well as too narrow, and the levels' depths err with it. The edges' error also passes into the formation energies of charged states, and of those with a shallow or localised carrier.", "The remaining notes are on the crystal's structure and ground state.", "The crystal's relaxation moved far from the starting structure."], "on_the_method": {"known_error": "This sort of defect wasn't checked systematically, but donors' levels deeper than 0.1 eV were 0.4 eV from measured ones on average, and anion vacancies' 0.6 eV; formation energies were 0.5 eV off for Schottky and Frenkel pairs, nearly all in halides, and a like calculation of neutral oxygen vacancies was 0.8 eV off."}}, "run_times": {"this_property": ["Our DFT code, r²SCAN single point (20 atoms, 36 k-points): 11 s on 4 vCPUs (AMD EPYC).", "Our DFT code, HSE06 single point with band energies (20 atoms, 36 k-points, bands at 8 k-points): 3.4 min on 16 vCPUs (AMD EPYC).", "Our DFT code, r²SCAN single point with band energies (20 atoms, 72 k-points, bands at 4 k-points): 10 s on 16 vCPUs (AMD EPYC).", "Our DFT code, r²SCAN DFPT Γ-point phonons, permittivity and Born charges with their ground state (20 atoms, 72 k-points, further k-points of its own for the field's response): 2.2 min on 16 vCPUs (AMD EPYC).", "Our DFT code, r²SCAN DFPT Γ-point phonons with their ground state (20 atoms, 240 k-points): 4.2 min on 16 vCPUs (AMD EPYC).", "pydefect, finite-size charge corrections, 95 runs: 2 to 15 s each on 4 vCPUs (AMD EPYC), summing to 5.1 min.", "Its runs, timed or not, include those on the perfect crystal, and any on an element, but not those behind its hull of competing phases."]}}